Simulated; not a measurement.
{"formula": "TlHgVO5", "space_group": "C2/c", "property": "relaxed structure and formation energy", "method": {"name": "r²SCAN", "program": "our DFT code", "known_error": "On oxides and halides in our tests, it missed measured formation enthalpies by 0.07 eV per atom and volumes by 1% on average. Its competing phases and elements may have used any of our builds. Put on one zero, their energies agreed within 0.13 meV per atom in nine of ten, but about one magnetic run in fifty ended in another state."}, "notes": ["A learned potential took the relaxation's first steps, and DFT finished it. No distortion of lower symmetry was looked for, except any that an order of spins or orbitals brings, so the crystal may be unstable against one.", "The values with spin–orbit coupling rest on a further run, with no atom moved. All the others leave it out. In our tests on six compounds, our DFT code and VASP differed by 0.01 eV per atom on average in the coupling's effect on the formation energy.", "The hull is built from a list of measured and predicted phases of these elements, in the same method. Most of those were relaxed by a learned potential and then loosely by DFT, which in a few left the potential's cell as it was.", "In our tests the cohesive energies of 22 transition metals missed by 0.4 eV per atom on average, and a compound carries its elements' errors in proportion.", "Without spin–orbit coupling, which lowers free atoms of Tl, Pb, Bi and Po, the cohesive energy is too high.", "A label such as O1 counts that element's sites, in the structure's order.", "Our list of phases has no other structure of this formula, so none was compared.", "The gap in r²SCAN is typically 20 to 30% too narrow, by our tests."], "caution": "Some of these results are doubtful; see the notes after them.", "values": {"formation_energy_eV_per_atom": -1.418, "energy_above_hull_meV_per_atom": 37, "cohesive_energy_eV_per_atom": 4.1, "band_gap_eV": 1.49, "gap_is_direct": false, "least_direct_gap_eV": 1.76, "density_g_per_cm3": 7.52, "volume_Å3_per_atom": 14.8, "magnetic_order": "none", "formation_energy_with_spin_orbit_eV_per_atom": -1.402, "band_gap_with_spin_orbit_eV": 1.47, "least_direct_gap_with_spin_orbit_eV": 1.73, "dimensions_of_bonding": 3, "is_polar": false, "nearest_neighbours_Å": {"V–O": 1.7, "Hg–O": 2.07, "Tl–O": 2.12}, "neighbours": {"Tl": "6 O (2 at 2.12, 2 at 2.29 and 2 at 2.32 Å) [TlO₆ octahedron, angles 83 to 97°]", "Hg": "7 O (1 at 2.07, 2 at 2.36 and 4 at 2.83 to 2.87 Å)", "V": "4 O (2 at 1.70 and 2 at 1.74 Å) [VO₄ tetrahedron]", "O1": "1 Hg at 2.07 Å and 2 Tl at 2.12 Å", "O2": "1 V at 1.70 Å, 1 Tl at 2.29 Å (V–O–Tl 129°) and 2 Hg at 2.83 and 2.87 Å", "O3": "1 V at 1.74 Å, 1 Tl at 2.32 Å and 1 Hg at 2.36 Å"}, "shortest_distances_of_other_pairs_Å": {"Hg–V": 2.95, "Tl–Hg": 3.56, "Tl–V": 3.6, "Tl–Tl": 3.81}, "lowest_mixture_of_other_formulas": [{"formula": "Hg2V2O7", "space_group": "Pnma", "share_of_atoms": 0.688, "formation_energy_eV_per_atom": -1.761, "structure_is_from": "the Materials Project"}, {"formula": "Tl2O3", "space_group": "Ia-3", "share_of_atoms": 0.312, "formation_energy_eV_per_atom": -0.783, "structure_is_from": "the Materials Project"}], "energy_above_that_mixture_meV_per_atom": 37}, "structure": {"cell": {"a": 7.517, "b": 9.014, "c": 7.619, "beta": 113.47}, "sites": [["Tl", "4a", 0, 0, 0], ["Hg", "4e", 0, 0.3331, 0.25], ["V", "4e", 0, 0.6606, 0.25], ["O", "4e", 0, 0.1039, 0.25], ["O", "8f", 0.1009, 0.2291, 0.6342], ["O", "8f", 0.1719, 0.4555, 0.9122]], "relaxed_in": "r²SCAN", "before_relaxation": {"source": "a calculated one from the Alexandria database", "space_group": "C2/c", "cell": {"a": 8.237, "b": 9.176, "c": 7.935, "beta": 116.71}, "sites": [["Tl", "4a", 0, 0, 0], ["Hg", "4e", 0, 0.3208, 0.25], ["V", "4e", 0, 0.6459, 0.25], ["O", "4e", 0, 0.0923, 0.25], ["O", "8f", 0.0342, 0.2449, 0.5917], ["O", "8f", 0.1859, 0.4744, 0.8682]]}}, "notes_on_the_results": {"notes": ["The crystal's relaxation moved far from the starting structure.", "Through its 6 O, Tl shares edges with 4 Hg, and corners with 2 Tl (Tl–O–Tl 128°) and 4 V. Through its 7 O, Hg shares edges with 4 Tl, 2 Hg and 1 V, and corners with 4 V. Through its 4 O, V shares an edge with 1 Hg, and corners with 4 Tl and 4 Hg.", "The formation energy is relative to hcp Tl, solid Hg, bcc V and O₂ molecules.", "No moments survive from a start with parallel spins.", "The band gap is indirect, from the zone-boundary point k = (0, 1, 0) to Γ. The least direct gap lies at the zone-boundary point k = (0, 1, 0). Here k is in the reciprocal axes of the conventional cell."]}, "run_times": {"relaxation_and_ground_state": ["The learned potential PET-OMat, first guess at the structure, which DFT may not use (16 atoms): 12 s on 4 vCPUs (AMD EPYC).", "Our DFT code, r²SCAN single point, 2 runs (16 atoms): 19 s (30 k-points) and 30 s (36 k-points, spin-polarised) on 4 vCPUs (Intel Xeon).", "Our DFT code, r²SCAN single point (16 atoms, 175 k-points): 19 s on 16 vCPUs (Intel Xeon).", "Our DFT code, r²SCAN relaxation, 2 runs (16 atoms): 7 s (45 k-points, 2 steps) and 11 s (36 k-points, 9 steps) on 16 vCPUs (Intel Xeon).", "Our DFT code, r²SCAN single point with band energies (16 atoms, 45 k-points, bands at 107 k-points): 6 s on 16 vCPUs (AMD EPYC).", "Our DFT code, r²SCAN single point with band energies, 2 runs (16 atoms, 45 k-points): 32 s (bands at 20 k-points) and 38 s (bands at 29 k-points) on 4 vCPUs (Intel Xeon).", "Our DFT code, r²SCAN+SOC single point with band energies (16 atoms, 30 k-points, bands at 11 k-points): 15 s on 16 vCPUs (Intel Xeon).", "Together these used 24 vCPU-minutes."]}}